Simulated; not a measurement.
{"formula": "CsPuNbO6", "space_group": "Imma", "property": "magnetic ground state among collinear orders", "method": {"name": "r²SCAN+U (U = 1 eV on Pu)", "program": "dft", "known_error": "Our tests don't give its error for the magnetic order of a compound of Np or Pu, and it can choose the wrong order, or give one to a crystal that really has none."}, "notes": ["The moments are spins alone, and a site's is that within a sphere whose radius is about 0.4 of its atom's shortest bond.", "A label such as O3 counts that element's sites, in the structure's order.", "The values with spin–orbit coupling rest on a further run, with no atom moved and the spins started along c. All the others leave it out. A small change in an actinide's spin doesn't show that the coupling matters little.", "The moments on plutonium are the spins alone, without the orbital moment, which opposes the spin and is usually as large or larger. The real moments on plutonium, and their order, may be quite different, or they may vanish.", "With spin–orbit coupling a gap in r²SCAN+U is usually too narrow, so it needn't be nearer the real one than the gap without."], "caution": "Some of these results are doubtful; see the notes after them.", "values": {"magnetic_order": "antiferromagnetic", "kind_of_order_is_decided_in_this_method": true, "net_moment_μB_per_formula_unit": 0.0, "site_moments_μB": {"Pu": [2.12, -2.12], "O3": [0.09, -0.09]}, "with_spin_orbit": {"sizes_of_spin_moments_μB": {"Pu": 1.96}}, "without_it_on_the_same_k_points": {"sizes_of_spin_moments_μB": {"Pu": 2.12}}, "list_of_orders": [{"order": "the ground state's order (spins opposed in all of the Pu–Pu pairs at 3.87 Å, none at 6.53 Å and none at 7.42 Å)", "energy_meV_per_magnetic_atom": -2.3}, {"order": "spins opposed in none of the Pu–Pu pairs at 3.87 Å, all at 6.53 Å and none at 7.42 Å", "energy_meV_per_magnetic_atom": -1.2}, {"order": "spins opposed in all of the Pu–Pu pairs at 3.87 Å, half at 6.53 Å and all at 7.42 Å", "energy_meV_per_magnetic_atom": -0.8}, {"order": "spins opposed in none of the Pu–Pu pairs at 3.87 Å, half at 6.53 Å and all at 7.42 Å", "energy_meV_per_magnetic_atom": -0.6}, {"order": "parallel spins", "energy_meV_per_magnetic_atom": 0}]}, "structure": {"cell": {"a": 7.42, "b": 7.749, "c": 10.738}, "sites": [["Cs", "4e", 0, 0.25, 0.6198], ["Pu", "4a", 0, 0, 0], ["Nb", "4c", 0.25, 0.25, 0.25], ["O", "4e", 0, 0.25, 0.3066], ["O", "4e", 0, 0.25, 0.9251], ["O", "16j", 0.1931, 0.0656, 0.1264]], "relaxed_in": "r²SCAN+U (U = 1 eV on Pu)", "starting_structure": "a calculated one from the Alexandria database"}, "ground_state": {"method": "r²SCAN+U", "program": "dft", "energy_above_hull_meV_per_atom": 82}, "notes_on_the_results": {"notes": ["By their coarse meshes of k-points, the list's energies can be several meV off.", "Spins are opposed in all of the Pu–Pu pairs at 3.87 Å. The spins form alternating (010) layers, 3.9 Å apart.", "This is the lowest state found from nine collinear starts. The list's distances and energies, per Pu, are from rougher runs with fewer k-points, on the structure relaxed from parallel spins. With the full k-points, and relaxed only where that promised a gain, this state lies 2.4 meV per Pu below parallel spins. Relaxing this order promised next to no gain, so its structure is the one to which the parallel start relaxed. The list leaves out further states, from −0.3 up.", "The electrons with a U may settle in several states, and this is the lowest that a search found in this cell. A run that starts from free atoms' orbitals, with high parallel spins, ends instead in another insulating state. That lies 19 meV per atom above the lowest state that a search of the orbitals finds, with both on a starting guess that a learned potential had relaxed and DFT hadn't.", "The ground state's band edges weren't searched for again with spin–orbit coupling, so its gap with that may be too wide."]}}